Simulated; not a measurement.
{"formula": "Fe2Rh4ZnGa", "space_group": "P4/mmm", "property": "surface energy and work function", "of": {"face": "(1 0 1)", "terminations": ["2 Rh, with 2 Fe at 0.86 Å beneath it as cut", "ZnGa, with 2 Rh at 0.86 Å beneath it as cut"]}, "method": {"name": "r²SCAN on a slab", "program": "dft", "known_error": "In our r²SCAN tests on four faces of Fe and Ni, work functions were 0.25 to 1.0 eV too low, and Fe's mean surface energy matched measurement; other magnets' are untested."}, "notes": ["The slab was started in the crystal's magnetic order, and no other was tried at the face.", "The surface stress is rough: in our test on one face of a metal, it went from 0.8 to 1.9 N/m with the mesh and the thickness.", "The moments are sizes, for each element's outermost atoms, however deep those lie. Each is within a sphere whose radius is about 0.4 of its atom's shortest bond, so a change in that bond at the face changes the value by that alone.", "The cut breaks 19.4 Rh–Rh (2.97 to 3.00 Å), 13.0 Fe–Rh (2.58 to 2.59 Å), 13.0 Rh–Ga (2.58 Å), 13.0 Rh–Zn (2.59 Å), 9.7 Fe–Ga (2.99 Å) and 9.7 Fe–Zn (2.99 Å) bonds per nm², for the two new faces together.", "The slab's two sides differ, so its energy and stress are their means, and any pair of numbers is in the order of the terminations.", "The slab is bare and stoichiometric. A learned potential (PET-OMat) chose its cut and starting positions, from which r²SCAN relaxed it, with its middle held. A reconstruction may have been missed, and no other thickness was tried.", "The remaining notes are on the crystal's structure and ground state.", "r²SCAN can give a metal moments that are too large, or that the real one lacks, and can choose the wrong order."], "structure": {"cell": {"a": 4.222, "c": 5.973}, "sites": [["Fe", "1a", 0, 0, 0], ["Fe", "1d", 0.5, 0.5, 0.5], ["Rh", "4i", 0, 0.5, 0.2485], ["Zn", "1b", 0, 0, 0.5], ["Ga", "1c", 0.5, 0.5, 0]], "relaxed_in": "r²SCAN", "starting_structure": "a calculated one from the Open Quantum Materials Database", "slab": {"atoms": 24, "thickness_A": 10.3, "surface_cell": {"a": 4.22, "b": 7.32, "gamma": 90.0}}}, "values": {"mean_surface_energy_J_per_m2": 2.6, "work_function_eV": [4.32, 4.66], "mean_tensile_surface_stress_averaged_over_directions_N_per_m": 2.2, "outer_atoms_move_out_from_slab_middle_A": [{"Rh": -0.11}, {"Zn": -0.09, "Ga": -0.14}], "moment_within_spheres_of_topmost_atoms_μB": [{"Rh": 0.93, "Fe": 3.45}, {"Rh": 0.41, "Fe": 3.27}], "their_moment_within_spheres_in_the_crystal_μB": [{"Rh": 0.64, "Fe": 3.42}, {"Rh": 0.64, "Fe": 3.42}]}, "ground_state": {"method": "r²SCAN", "program": "dft", "energy_above_hull_meV_per_atom": 0, "magnetic_order": "ferromagnetic"}, "notes_on_the_results": {"notes": ["Another cut of this face gives 2.61 J/m², as the mean of its two sides.", "Another cut of this face gives 2.57 J/m²."]}, "run_times": {"this_property": ["The learned potential PET-OMat, first guess at the structure, which DFT may not use (8 atoms): 10 s on 4 vCPUs (Intel Xeon).", "The learned potential PET-OMat, screening and relaxations of candidate slabs, 4 runs (at most 96 atoms): from 21 s (1 face) to 2.2 min (13 faces) on 16 vCPUs, summing to 4.0 min.", "r²SCAN relaxation in a fixed cell, 6 runs (spin-polarised, cell with vacuum): from 24 s (16 atoms, 81 k-points, 4 steps) to 2.2 min (24 atoms, 45 k-points, 5 steps) on 16 vCPUs, summing to 7.5 min.", "r²SCAN single point, 11 runs (spin-polarised): from 9 s (8 atoms, 1,859 k-points) to 3.1 min (48 atoms, 56 k-points, cell with vacuum) on 16 vCPUs, summing to 15 min.", "Together these used 7.0 vCPU-hours.", "These runs were for 6 cuts of its faces together."]}}